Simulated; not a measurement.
{"conductor": "CoAl (CsCl type)", "space_group": "Pm-3m (221)", "shape": "a free-standing (110) film", "atoms_in_the_bare_cut's_repeat": "Al4Co4", "cover_on_the_upper_face": "Cl", "nominal_thickness_nm_at_PBEsol's_lattice": 0.8, "series": ["The (110) films of CoAl (CsCl type), with Cl on the upper face", "Covers on the 0.80 nm (110) film of CoAl (CsCl type)"], "about": "The ballistic conductance counts the channels that are open along the current, with the atoms at rest. It's the most that this perfect periodic structure could pass, with ideal contacts, and isn't a resistivity: a real line conducts far less once it's longer than a mean free path, and roughness can scatter its surface's states most.", "method": "Plane-wave PAW DFT in VASP, in PBEsol, r²SCAN and RPBE, at 450 eV, with the datasets Al, Cl and Co, about 13 Å of vacuum and no dipole correction. The structure is PBEsol's, and in r²SCAN and RPBE it's scaled evenly to that method's own bulk volume, without being relaxed again. The self-consistent run, which gives the work function, has a Gaussian smearing of 0.06 eV, and k-points that span 60 Å or more. In its fixed potential we took the bands and their slopes at 1656 k-points in PBEsol, on a mesh that is 3 times as fine near the Fermi level. Our own script then continued each level linearly across its cell of that mesh, found the chemical potential at 300 K, and averaged the number of open channels over the electrons' energies. The bulk's values are calculated likewise, along the same direction. The nominal thickness is that of a layer that holds the conductor's atoms at the bulk's mean volume for an atom. The adsorption energy is over the bare film and half of a molecule of Cl2, at 0 K and with no zero-point energy, so a negative one binds. 1 fΩ m² is 10⁻¹⁵ Ω m², and one quantum is 77.5 µS.", "structure_found_by": "It's a flat cut through the crystal. It keeps PBEsol's bulk lattice along its plane, in the shortest repeat. PBEsol relaxed all its atoms, both as cut and from a shaken start with no symmetry. The shaken one ended no lower, to within 5 meV, so PBEsol then relaxed the other. Longer repeats and other packings weren't searched, so it needn't be the lowest form, and a real film might reconstruct or break up. One Cl atom in each repeat was then set on the upper face at 6 places in turn, and the whole film was shaken and relaxed in PBEsol. Those ended up to 0.15 eV apart, and PBEsol relaxed the lowest, in any symmetry that it nearly had and that cost it no energy. It did the same for the next that was over 0.02 eV higher, and this is the lower of the two. Other coverages, other orders and starts beneath the face weren't tried. The cover has one atom in each repeat of the bare film, or 8.9 per nm². It's perfectly ordered, so it changes the bands but scatters nothing. Its atoms lie 2.8 Å apart, in rows that are 4.0 Å apart and run at 0° to [001] and 90° to [1-10]. PBEsol's relaxation has 0.1 eV of smearing, and k-points that span 40 Å or more. With those it also tried a start with parallel moments and one with mixed signs. No moment of 0.1 μB stayed that lowers the cell by 3 meV, so the final runs start with no spin.", "tests": "Our sums gave free electrons' exact conductance within 1% in one, two and three dimensions, but they can miscount at a node or a small gap, usually upwards, unless the mesh there is very fine. Several metals' bulk conductances are within about 1% of those that a second code, our DFT code, gave by another method, and CoSi's and CuAl2's within 3%. A finer mesh moved most tested bulks' by at most about 1%. In seven films, of Cu, Ru, Mo, NiAl, MoP, CoSi and NbAs, a cutoff of 600 eV, 5 Å more vacuum, denser k-points or a finer mesh for the bands moved r²SCAN's conductance by at most 1.1%, its excess energy by 0.4% and its work function by 0.03 eV (0.7%). ", "lab_check": "The conductance hasn't been checked against measurements. The work functions missed our check, on 24 clean faces of ten elements, in films of 1.5 nm or more, against Derry, Kern and Worth's recommended values (as arXiv:1902.07811 quotes them). On average r²SCAN's were 0.28 eV (5.9%) off, PBEsol's 0.20 eV (4.2%) and RPBE's 0.41 eV (8.7%), mostly too low, where our mark was 5%. Their changes between faces were 38 to 43% off, against a mark of 35%, though about 89% had the right sign.", "results": {"PBEsol": {"ballistic_conductance_along": {"[001]": {"in_quanta_of_2e2_over_h_per_nm_of_width": 8.68, "per_area_of_the_cross_section_per_fOhm_m2": 0.842, "the_bulk's_per_fOhm_m2": 0.486, "over_the_bulk's": 1.73, "over_the_bare_film's": 0.913, "quanta_with_the_chemical_potential_shifted_by_eV": {"-0.2": 12.3, "-0.1": 10.6, "+0.1": 7.56, "+0.2": 6.73}, "conductivity_over_the_bulk's_if_all_states_had_one_lifetime": 1.2}, "[1-10]": {"in_quanta_of_2e2_over_h_per_nm_of_width": 3.41, "per_area_of_the_cross_section_per_fOhm_m2": 0.33, "the_bulk's_per_fOhm_m2": 0.436, "over_the_bulk's": 0.758, "over_the_bare_film's": 0.599, "quanta_with_the_chemical_potential_shifted_by_eV": {"-0.2": 5.1, "-0.1": 4.18, "+0.1": 3.29, "+0.2": 2.98}, "conductivity_over_the_bulk's_if_all_states_had_one_lifetime": 0.301}}, "density_of_states_at_the_chemical_potential_per_eV_and_atom_of_the_conductor": 0.727, "the_bulk's_density_of_states": 0.343, "mean_of_the_two_faces'_work_functions_eV": 4.95, "adsorption_energy_eV_per_atom": -1.83}, "r²SCAN": {"lengths_scaled_by": 0.9994, "ballistic_conductance_along": {"[001]": {"in_quanta_of_2e2_over_h_per_nm_of_width": 8.9, "per_area_of_the_cross_section_per_fOhm_m2": 0.864, "the_bulk's_per_fOhm_m2": 0.416, "over_the_bulk's": 2.08, "over_the_bare_film's": 0.984, "quanta_with_the_chemical_potential_shifted_by_eV": {"-0.2": 9.55, "-0.1": 9.52, "+0.1": 7.2, "+0.2": 6.4}, "conductivity_over_the_bulk's_if_all_states_had_one_lifetime": 1.39}, "[1-10]": {"in_quanta_of_2e2_over_h_per_nm_of_width": 4.12, "per_area_of_the_cross_section_per_fOhm_m2": 0.4, "the_bulk's_per_fOhm_m2": 0.379, "over_the_bulk's": 1.06, "over_the_bare_film's": 0.678, "quanta_with_the_chemical_potential_shifted_by_eV": {"-0.2": 4.75, "-0.1": 4.53, "+0.1": 3.47, "+0.2": 2.91}, "conductivity_over_the_bulk's_if_all_states_had_one_lifetime": 0.407}}, "density_of_states_at_the_chemical_potential_per_eV_and_atom_of_the_conductor": 0.748, "the_bulk's_density_of_states": 0.299, "mean_of_the_two_faces'_work_functions_eV": 4.97, "adsorption_energy_eV_per_atom": -1.81}, "RPBE": {"lengths_scaled_by": 1.0172, "ballistic_conductance_along": {"[001]": {"in_quanta_of_2e2_over_h_per_nm_of_width": 8.53, "per_area_of_the_cross_section_per_fOhm_m2": 0.814, "the_bulk's_per_fOhm_m2": 0.467, "over_the_bulk's": 1.74, "over_the_bare_film's": 0.927, "quanta_with_the_chemical_potential_shifted_by_eV": {"-0.2": 11.2, "-0.1": 9.84, "+0.1": 7.29, "+0.2": 6.42}, "conductivity_over_the_bulk's_if_all_states_had_one_lifetime": 1.18}, "[1-10]": {"in_quanta_of_2e2_over_h_per_nm_of_width": 3.63, "per_area_of_the_cross_section_per_fOhm_m2": 0.347, "the_bulk's_per_fOhm_m2": 0.419, "over_the_bulk's": 0.828, "over_the_bare_film's": 0.642, "quanta_with_the_chemical_potential_shifted_by_eV": {"-0.2": 5.28, "-0.1": 4.3, "+0.1": 3.26, "+0.2": 2.91}, "conductivity_over_the_bulk's_if_all_states_had_one_lifetime": 0.324}}, "density_of_states_at_the_chemical_potential_per_eV_and_atom_of_the_conductor": 0.796, "the_bulk's_density_of_states": 0.374, "mean_of_the_two_faces'_work_functions_eV": 4.83, "adsorption_energy_eV_per_atom": -1.39}}, "agreement_on_the_conductance_per_area": {"[001]": {"range_across_methods_as_percent_of_their_mean": 6, "it_is": "above the bulk's in every method"}, "[1-10]": {"range_across_methods_as_percent_of_their_mean": 20, "it_is": "above the bulk's in some methods, and below it in others"}}, "inside_the_film": {"about": "In PBEsol. The shares of the conductance along [001] weigh each state by its projections on the atoms' spheres, which favour d orbitals.", "layers": 4, "spacings_of_the_top_layers_in_the_bulk_and_here_A": [[1.996, 1.989], [1.996, 1.991], [1.996, 2.01]], "the_cover": {"atoms_per_nm2": 8.9, "height_over_the_conductor's_highest_atom_A": 1.72, "bonds_within_1.25_times_its_shortest_A": {"Co": [2.24], "Al": [2.43, 2.43]}, "percent_of_the_conductance": 2.2}, "percent_of_the_conductance_by_layer_from_the_top": [["AlCo", 24.0], ["AlCo", 20.7], ["AlCo", 17.3], ["AlCo", 35.8]]}, "structure_in_PBEsol": {"repeat_A": [[2.8232, 0.0, 0.0], [0.0, 3.9926, 0.0]], "currents'_directions": {"[001]": [1.0, 0.0, 0.0], "[1-10]": [0.0, 1.0, 0.0]}, "atoms_A": [["Al", 1.505, 0.023, 7.386], ["Co", 0.094, 2.023, 7.589], ["Al", 1.505, 2.001, 9.51], ["Co", 0.094, 0.012, 9.485], ["Al", 1.505, -0.004, 11.459], ["Co", 0.094, 1.996, 11.518], ["Al", 1.505, 1.893, 13.603], ["Co", 0.094, -0.153, 13.352], ["Cl", 0.094, 0.92, 15.319]]}, "notes_on_the_results": {"doubts": ["Cl atoms this close in their rows probably repel one another, so they bind more weakly than in a sparser cover, and their overlap may be much of the change in conductance."]}, "run_times": ["PBEsol relaxation of a bulk crystal, in VASP (2 atoms): 5 s on 16 vCPUs (AMD EPYC).", "PBEsol bands of a bulk crystal, in VASP (2 atoms): 82 s on 16 vCPUs (AMD EPYC).", "r²SCAN relaxation of a bulk crystal, in VASP, 2 runs (2 atoms): 16 to 30 s each on 16 vCPUs (AMD EPYC).", "r²SCAN bands of a bulk crystal, in VASP (2 atoms): 194 s on 16 vCPUs (AMD EPYC).", "RPBE relaxation of a bulk crystal, in VASP, 2 runs (2 atoms): 6 to 12 s each on 16 vCPUs (AMD EPYC).", "RPBE bands of a bulk crystal, in VASP (2 atoms): 70 s on 16 vCPUs (AMD EPYC).", "PBEsol relaxation of a film, in VASP, 14 runs (8 to 9 atoms): 38 to 762 s each on 16 vCPUs (AMD EPYC, Intel Xeon).", "PBEsol single point of a film, in VASP, 7 runs (8 to 9 atoms): 68 to 186 s each on 16 vCPUs (AMD EPYC).", "PBEsol bands of a film, in VASP, 2 runs (8 to 9 atoms): 1,202 to 1,742 s each on 16 vCPUs (AMD EPYC, Intel Xeon).", "PBEsol single point of a bulk crystal, in VASP (2 atoms): 19 s on 16 vCPUs (AMD EPYC).", "r²SCAN bands of a film, in VASP, 2 runs (8 to 9 atoms): 2,368 to 3,289 s each on 16 vCPUs (AMD EPYC, Intel Xeon).", "r²SCAN single point of a bulk crystal, in VASP (2 atoms): 67 s on 16 vCPUs (AMD EPYC).", "RPBE bands of a film, in VASP, 2 runs (8 to 9 atoms): 986 to 1,113 s each on 16 vCPUs (AMD EPYC).", "RPBE single point of a bulk crystal, in VASP (2 atoms): 67 s on 16 vCPUs (AMD EPYC).", "PBEsol relaxation of a molecule, in VASP, 2 runs (2 atoms): 10 to 11 s each on 16 vCPUs (Intel Xeon).", "PBEsol single point of a molecule, in VASP (2 atoms): 6 s on 16 vCPUs (Intel Xeon).", "r²SCAN single point of a film, in VASP (8 atoms): 111 s on 16 vCPUs (AMD EPYC).", "r²SCAN relaxation of a molecule, in VASP, 2 runs (2 atoms): 20 to 36 s each on 16 vCPUs (Intel Xeon).", "r²SCAN single point of a molecule, in VASP (2 atoms): 18 s on 16 vCPUs (AMD EPYC).", "RPBE single point of a film, in VASP (8 atoms): 95 s on 16 vCPUs (AMD EPYC).", "RPBE relaxation of a molecule, in VASP, 2 runs (2 atoms): 8 to 14 s each on 16 vCPUs (AMD EPYC).", "RPBE single point of a molecule, in VASP (2 atoms): 9 s on 16 vCPUs (AMD EPYC)."]}